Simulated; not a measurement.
{"formula": "PtSe", "space_group": "P4_2/mmc", "property": "electric field gradients and quadrupole couplings", "method": {"name": "r²SCAN", "program": "dft", "known_error": "In our tests on 74 crystals, 83 quadrupole couplings of various elements lay typically 10% from the measured ones, and within 25% four times in five, though small ones can be far off."}, "notes": ["The gradients are for atoms at rest. Vzz is the tensor's principal value of largest size.", "Spin–orbit coupling is left out, which can move the gradients at and beside Pt. In our tests it moved some heavy elements' by next to nothing, and Bi's in Bi₂Se₃ by over half.", "The remaining notes are on the crystal's structure and ground state.", "The ground state's two gaps alone don't show whether spin–orbit coupling has inverted the bands."], "caution": "The crystal's structure or ground state is in some doubt; see the notes after the results.", "values": {"sites": {"Pt": {"Vzz_1e21_V_per_m2": null}, "Se": {"Vzz_1e21_V_per_m2": 6.35, "asymmetry": 0.0, "Vzz_axis": "along c"}}}, "structure": {"cell": {"a": 3.669, "c": 6.433}, "sites": [["Pt", "2c", 0, 0.5, 0], ["Se", "2e", 0, 0, 0.25]], "relaxed_in": "r²SCAN", "starting_structure": "a calculated one, made by putting other elements into a structure from the Materials Project or the Crystallography Open Database and relaxing it with the learned potential PET-OMat"}, "ground_state": {"method": "r²SCAN", "program": "dft", "energy_above_hull_meV_per_atom": 17, "magnetic_order": "none"}, "notes_on_the_results": {"notes": ["In 10²¹ V/m², Vzz comes out as −7.43 (asymmetry 0.80) at Pt. That isn't given as a value, since it's what is left of large parts that cancel, on which our codes have disagreed.", "By Löwdin's projections, Se's p orbital along the axis of Vzz holds 1.38 electrons, and the two across it 1.47 each on average. These counts move charge from anions to cations, so they compare only between sites with like neighbours, and to about 0.03 electron. So small an imbalance says little about the gradient.", "The remaining notes are on the crystal's structure and ground state.", "In r²SCAN, a gap as narrow as this crystal's is often half the real one, or less."]}, "run_times": {"this_property": ["r²SCAN single point with electric field gradients (4 atoms, 392 k-points): 3 s on 4 vCPUs (AMD EPYC).", "r²SCAN single point (4 atoms, 392 k-points): 5 s on 4 vCPUs (AMD EPYC).", "Together these used 32 vCPU-seconds."]}}